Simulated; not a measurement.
{"formula": "CsLiPuBr5", "space_group": "C2/c", "property": "relaxed structure and formation energy", "method": {"name": "r²SCAN+U (U = 1 eV on Pu)", "program": "dft", "known_error": "On 18 oxides and halides of Np and Pu in our tests, each left out of the fit of its elements' energies, it missed measured formation enthalpies by 0.04 eV per atom on average, but, partly against estimated enthalpies, it put some halides 0.05 to 0.27 too low."}, "notes": ["A learned potential took the relaxation's first steps, and DFT finished it. No distortion of lower symmetry was looked for, except any that an order of spins or orbitals brings, so the crystal may be unstable against one.", "The values with spin–orbit coupling rest on a further run, with no atom moved and the spins started along c. All the others leave it out.", "The hull is built from a list of measured and predicted phases of these elements, in the same method. Most of those were relaxed by a learned potential and then loosely by DFT, which in a few left the potential's cell as it was.", "The energies of the metals with a U, and of O₂, F₂ and Cl₂, each have a shift that is fitted to measured formation enthalpies.", "The density takes Pu's mass number as 244.", "A label such as Br1 counts that element's sites, in the structure's order.", "The formation energy is relative to bcc Cs, bcc Li, Pu's fitted energy and solid Br₂.", "Our list of phases has no other structure of this formula, so none was compared.", "The moments on plutonium are the spins alone, without the orbital moment, which opposes the spin and is usually as large or larger. The real moments on plutonium, and their order, may be quite different, or they may vanish. With five 5f electrons plutonium's real moment is about 1 μB at most, and with six it is zero, so a larger spin here doesn't mean a larger real moment.", "Plutonium has no stable isotope, so this crystal is radioactive.", "The formation energy isn't corrected for spin–orbit coupling.", "In our tests on NpO₂ and PuO₂, the gap in r²SCAN+U was 0.9 to 1.4 eV too narrow (against the measured gaps in McCleskey et al., J. Appl. Phys. 113, 013515, 2013).", "With spin–orbit coupling a gap in r²SCAN+U is usually too narrow, so it needn't be nearer the real one than the gap without.", "r²SCAN+U can choose the wrong magnetic order, or give one to a crystal that really has none."], "caution": "Some of these results are doubtful; see the notes after them.", "structure": {"cell": {"a": 9.617, "b": 12.991, "c": 10.841, "beta": 112.43}, "sites": [["Cs", "4e", 0, 0.35, 0.25], ["Li", "4e", 0, 0.6941, 0.25], ["Pu", "4a", 0, 0, 0], ["Br", "4e", 0, 0.0771, 0.25], ["Br", "8f", 0.1028, 0.2024, 0.6034], ["Br", "8f", 0.1972, 0.4247, 0.9247]], "relaxed_in": "r²SCAN+U (U = 1 eV on Pu)", "before_relaxation": {"source": "a calculated one from the Alexandria database", "space_group": "C2/c", "cell": {"a": 9.762, "b": 13.127, "c": 10.936, "beta": 113.57}, "sites": [["Cs", "4e", 0, 0.3434, 0.25], ["Li", "4e", 0, 0.6944, 0.25], ["Pu", "4a", 0, 0, 0], ["Br", "4e", 0, 0.0682, 0.25], ["Br", "8f", 0.0964, 0.2025, 0.6], ["Br", "8f", 0.1981, 0.4283, 0.9175]]}}, "values": {"formation_energy_eV_per_atom": -1.943, "energy_above_hull_meV_per_atom": 40, "band_gap_eV": 1.85, "gap_is_direct": true, "least_direct_gap_eV": 1.85, "density_g_per_cm3": 4.16, "volume_Å3_per_atom": 39.12, "magnetic_order": "ferromagnetic", "kind_of_order_is_decided_in_this_method": false, "net_moment_μB_per_formula_unit": 5.0, "band_gap_with_spin_orbit_eV": 1.75, "dimensions_of_bonding": 3, "is_polar": false, "nearest_neighbours_Å": {"Li–Br": 2.55, "Pu–Br": 2.88, "Cs–Br": 3.55}, "neighbours": {"Cs": "7 Br (5 at 3.55 to 3.61 and 2 at 4.05 Å) [2 more Br at 4.70 Å]", "Li": "4 Br (2 at 2.55 and 2 at 2.61 Å) [LiBr₄ tetrahedron, angles 102 to 116°]", "Pu": "6 Br (4 at 2.88 and 2 at 2.89 Å) [PuBr₆ octahedron, angles 86 to 94°]", "Br1": "2 Pu at 2.89 Å (139° apart) and 1 Cs at 3.55 Å", "Br2": "1 Li at 2.55 Å, 1 Pu at 2.88 Å and 2 Cs at 3.60 and 4.05 Å", "Br3": "1 Li at 2.61 Å, 1 Pu at 2.88 Å and 1 Cs at 3.61 Å"}, "lowest_mixture_of_other_formulas": [{"formula": "CsPu2Br7", "space_group": "Pnma", "share_of_atoms": 0.417, "formation_energy_eV_per_atom": -2.049, "structure_is_by_analogy": true}, {"formula": "Cs2LiPuBr6", "space_group": "Fm-3m", "share_of_atoms": 0.417, "formation_energy_eV_per_atom": -2.015, "structure_is_by_analogy": true}, {"formula": "LiBr", "space_group": "P6_3mc", "share_of_atoms": 0.167, "formation_energy_eV_per_atom": -1.743, "structure_is_from": "the Materials Project"}], "energy_above_that_mixture_meV_per_atom": 40}, "notes_on_the_results": {"notes": ["Through its 4 Br, Li shares corners with 4 Pu. Through its 6 Br, Pu shares corners with 4 Li and 2 Pu (Pu–Br–Pu 139°). That count leaves out Cs.", "The LiBr in the mixture lies 7 meV per atom below its usual form, which is in space group Fm-3m (COD 9008664).", "The magnetic order is undecided, since the lowest states are too close to rank with confidence.", "Occupations of the f shells' natural orbitals, out of 1 for each spin, with U = 1 eV on Pu: Pu, majority 1.00 × 2, 0.99 × 3, 0.08, 0.07 and minority 0.04 × 2, 0.03, 0.01 × 3, 0.00. These 5f orbitals are found without spin–orbit coupling, which would mix them, so the real states are combinations of them.", "The electrons with a U may settle in several states, and this is the lowest that a search found in this cell.", "The band gap is direct, at the zone-boundary point k = (0, 1, 0). Both edges of the gap belong to the majority spin. The valence bands are as high at Γ, to within 0.01 eV. Here k is in the reciprocal axes of the conventional cell."]}, "run_times": {"relaxation_and_ground_state": ["The learned potential PET-OMat, first guess at the structure, which DFT may not use (16 atoms): 7 s on 4 vCPUs (AMD EPYC).", "r²SCAN+U single point, 9 runs (16 atoms, spin-polarised): from 46 s (12 k-points, light settings) to 2.6 min (18 k-points) on 4 vCPUs (Intel Xeon), summing to 12 min.", "r²SCAN+U single point, 5 runs (32 atoms, spin-polarised, light settings): from 11 s (6 k-points) to 51 s (9 k-points) on 16 vCPUs, summing to 2.8 min.", "r²SCAN+U search for the lowest filling of the orbitals, 2 runs (16 atoms, 9 k-points, spin-polarised, light settings): 71 s to 1.7 min each on 4 vCPUs (Intel Xeon).", "r²SCAN+U relaxation, 5 runs (spin-polarised): from 2.0 min (16 atoms, 96 k-points, 2 steps) to 9.4 min (32 atoms, 48 k-points, 2 steps) on 16 vCPUs, summing to 26 min.", "r²SCAN+U single point with band energies, 3 runs (16 atoms, spin-polarised): from 16 s (12 k-points, bands at 17 k-points) to 2.7 min (96 k-points, bands at 58 k-points) on 16 vCPUs, summing to 3.8 min.", "r²SCAN+U+SOC single point with band energies, 2 runs (16 atoms, 12 k-points): 5.6 min (bands at 17 k-points) and 8.6 min (with a search for the band edges over many further k-points) on 16 vCPUs.", "Together these used 13 vCPU-hours."]}}